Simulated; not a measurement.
{"property": "migration barrier, by several methods", "host": "GeO2", "host_structure": "α-quartz", "defect": "interstitial Pd", "charge": 0, "unpaired_electrons": 0, "definition": "The highest point of the lowest path that was found on which the guest can travel without end in at least one direction, counted from the defect's lowest form (a form is a relaxed local minimum), at a fixed charge and spin. As for diffusion in equilibrium, the path needn't pass through that form, though a guest that starts there has to get out of it first. The guest may take a host atom's site while that atom stays beside it (within 3.3 Å for the lowest form, unless the path has a lower one, and about 4.7 Å on the way, or 0.3 Å more in the larger cell). It leaves out the energy to form the defect, and any trapping at others. That path is r²SCAN's, for travel along [0 0 1]. A rough first look in r²SCAN tried the charges +2, +1 and 0. This one was taken as the lowest of those over part of the gap. It needn't be the stable one at a given Fermi level.", "in_every_method": "The structures are r²SCAN's, in fixed supercells on the host's r²SCAN lattice, and the other methods' values are at those. A method shares the doubts of those that it builds on. There is no zero-point, thermal or spin–orbit term, and the two functionals have no added dispersion term. The values are for supercells with no spin polarisation, and a state with opposite moments on two parts of the defect can be lower.", "check_against_measurements": "The only measured barriers of interstitials in oxides were of H, Li and He in TiO₂, SnO₂ and In₂O₃. The methods agreed far better with each other than with those. The search can miss a lower form or path, which no later method would mend, and a measured barrier can include trapping or be along a harder direction.", "methods": [{"method": "r²SCAN", "program": "dft", "how": "Plane-wave PAW DFT, on the host's r²SCAN lattice, with the supercell fixed and all atoms free. Forms were relaxed from many starts and joined by climbing-image elastic bands, in r²SCAN at 420 eV, in 72 sites with one mean-value k-point. The search then went on from its low forms and hops in 243 sites with the Γ point. In all it took 111 relaxations and 76 bands in r²SCAN. r²SCAN's barrier is from single points on the deciding structures, at 520 eV with one mean-value k-point. Those runs were made earlier, and aren't among the times below.", "known_error": "It missed 5 measured barriers in oxides by 0.42 eV on average (at worst 1.16 too low).", "barrier_eV": 0.44}, {"method": "HSE06", "program": "dft", "how": "r²SCAN's value, plus the change from r²SCAN to HSE06 in self-consistent single points, in 72 sites at 520 eV with one mean-value k-point.", "known_error": "It missed 5 measured barriers in oxides by 0.44 eV on average (at worst 1.17 too low).", "barrier_eV": 0.37}, {"method": "RPA+ on r²SCAN's orbitals", "program": "dft", "how": "r²SCAN's value, plus the change from r²SCAN to exact exchange with random-phase correlation and a local short-range correction, evaluated once on r²SCAN's orbitals. That is for the whole cell of 72 sites at 500 eV, without the cores' correlation, at the one k-point (½, ½, 0).", "known_error": "It missed 5 measured barriers in oxides by 0.47 eV on average (at worst 1.16 too low). Another k-point moved its change by up to 0.24 eV in a test with a small gap, and by 0.03 or less in four others.", "barrier_eV": 0.34, "each_run_with_its_scf": ["13.6 minutes on 32 vCPUs, with 20 GiB", "14.4 minutes on 32 vCPUs, with 20 GiB"]}, {"method": "RPA+ on HSE06's orbitals", "program": "dft", "how": "HSE06's value, plus the change from HSE06 to exact exchange with random-phase correlation and a local short-range correction, evaluated once on HSE06's orbitals. That is for the whole cell of 72 sites at 500 eV, without the cores' correlation, at the one k-point (½, ½, 0).", "known_error": "It missed 5 measured barriers in oxides by 0.47 eV on average (at worst 1.16 too low). Other k-points moved its change by up to 0.05 eV in five hops in Si and Ge.", "barrier_eV": 0.37, "each_run_with_its_scf": ["19.8 minutes on 32 vCPUs, with 24 GiB", "18.7 minutes on 32 vCPUs, with 24 GiB"]}, {"method": "CCSD(T) embedded in RPA+", "program": "dft", "how": "The value in RPA+ on HSE06's orbitals, plus the change when coupled cluster with singles, doubles and perturbative triples replaces it for 60 electrons on and around 1 Pd, 4 O and 1 Ge, in the same cell and at the same k-point. It keeps about 8 to 11 virtual natural orbitals for each occupied one, with an MP2 correction for more. The rest of the crystal stays in RPA+.", "known_error": "It missed 5 measured barriers in oxides by 0.46 eV on average (at worst 1.13 too low). A larger region or more virtual orbitals moved it by up to 0.03 eV in five simple closed-shell hops.", "barrier_eV": 0.41, "each_run_with_its_scf_and_rpa": ["44.1 minutes on 32 vCPUs, with 39 GiB", "45.4 minutes on 32 vCPUs, with 38 GiB"]}], "warnings_in_those_runs": {"correlation_precision": "With these settings, the correlated method runs partly below double precision."}, "structures": {"about": "r²SCAN's places in the smaller cell, in Å, of the atoms near the change, at the minimum and then at the saddle, where like atoms are paired by nearness. The saddle needn't lie beside the minimum, so the arrows needn't show a single hop, and an atom's periodic image may be nearer to the guest than the place that is shown. A star marks CCSD(T)'s region.", "unit_cell_ang": [[4.986, 0.0, 0.0], [-2.493, 4.318, 0.0], [0.0, 0.0, 5.677]], "supercell_ang": [[9.973, 0.0, 0.0], [-4.986, 8.637, 0.0], [0.0, 0.0, 11.354]], "atoms": ["Pd* 0.00 0.00 0.00 → 0.09 0.38 -1.06", "O* -1.65 1.04 0.63 → -1.56 0.91 0.63", "O* 1.88 -0.92 -0.53 → 2.05 -0.90 -0.57", "Ge* -2.06 0.30 -1.10 → -2.18 0.39 -1.07", "O* 1.85 1.67 -1.60 → 2.05 1.68 -1.56", "O* -1.41 -0.10 -2.73 → -1.56 -0.13 -2.76", "Ge -0.64 2.48 0.91 → -0.64 2.37 0.93", "O 1.02 2.18 1.40 → 1.03 2.04 1.35", "O 1.14 -1.39 2.21 → 1.12 -1.25 2.15", "Ge -0.57 -1.59 -3.04 → -0.64 -1.59 -3.06", "Ge 2.01 -2.06 0.85 → 2.02 -1.97 0.83", "O -1.40 -2.29 1.38 → -1.37 -2.17 1.29", "Ge 2.94 0.41 -1.08 → 3.13 0.39 -1.07", "O 1.10 -1.29 -3.48 → 1.03 -1.26 -3.48", "O -0.63 -2.61 -1.61 → -0.72 -2.62 -1.64", "O -0.72 3.42 -0.55 → -0.72 3.40 -0.49", "Ge -0.54 -1.58 2.72 → -0.53 -1.51 2.68"]}, "run_times": ["r²SCAN single point, in the DFT code, 2 runs (73 atoms): 10 to 12 s each on 16 vCPUs (AMD EPYC).", "HSE06 single point, in the DFT code, 2 runs (73 atoms): 35 to 49 s each on 16 vCPUs (AMD EPYC).", "RPA+ single point on r²SCAN's orbitals, in the DFT code, 2 runs (73 atoms): 819 to 863 s each on 32 vCPUs (AMD EPYC).", "RPA+ single point on HSE06's orbitals, in the DFT code, 2 runs (73 atoms): 1,125 to 1,192 s each on 32 vCPUs (AMD EPYC).", "CCSD(T) within RPA+ single point on HSE06's orbitals, in the DFT code, 2 runs (73 atoms): 2,649 to 2,724 s each on 32 vCPUs (AMD EPYC)."]}